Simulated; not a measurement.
{"formula": "Hf2Pd9Sn", "space_group": "P4/mmm", "property": "orbital make-up of the electronic states", "method": {"name": "r²SCAN, with Löwdin's projections of the states", "program": "our DFT code", "known_error": "In our tests on 61 crystals, our DFT code and VASP agreed within 0.05 eV on a centre and 1 point on a share nine times in ten, but another choice of orbitals often changes a share by 10 to 60% of itself, and typically moves a centre by 0.1 eV, or by 0.3 for an early metal's d and 0.7 for a metal's p."}, "notes": ["Our DFT code projects the states on free atoms' orbitals, made orthogonal by Löwdin's method, and our own script averages over energy, so counts and shares are approximate.", "A shell's centre is the mean energy of the middle 80% of its filled states, over all its element's atoms, and its marks are the means around their 10% and 90% points. Its count includes its share of the bonds, so a formally empty shell has one too.", "Energies are from the Fermi level, and states are counted down to −12 eV, or −17 for Hf 5d, Sn 5s and Sn 5p. A shell may have gaps between its marks, so its centre is a mean and needn't be a level. Weight in a distant band can pull a mark far out, and the centre too.", "Densities of states are of both spins, and are converged to about 5%, except beside narrow peaks and in dips. Those at the Fermi level are averaged over about 0.1 eV, so beside a steep edge they take in its tail.", "The rest of the states lies in shells that aren't named, such as most elements' outer s, or in no orbital, as between the atoms. Most metals' empty p shells aren't projected on, so their neighbours' counts and shares take in part of that weight.", "These states are calculated without spin–orbit coupling, which would split Hf 5d and Sn 5p."], "values": {"filled_shells": {"Hf 5d": {"electrons_per_atom": 2.7, "centre_eV": -3.55, "lower_mark_eV": -5.6, "upper_mark_eV": -1.1}, "Pd 4d": {"electrons_per_atom": 9.3, "centre_eV": -3.42, "lower_mark_eV": -5.3, "upper_mark_eV": -1.6}, "Sn 5s": {"electrons_per_atom": 1.4, "centre_eV": -7.88, "lower_mark_eV": -9.9, "upper_mark_eV": -1.6}, "Sn 5p": {"electrons_per_atom": 2.4, "centre_eV": -4.47, "lower_mark_eV": -6.3, "upper_mark_eV": -1.1}}, "states_at_the_fermi_level_per_eV_per_atom": 0.16, "mean_states_per_eV_per_atom_in_ranges_from_the_fermi_level": {"−1.5 to 0 eV": 0.55, "−0.3 to 0 eV": 0.13, "0 to 0.3 eV": 0.15, "0 to 1.5 eV": 0.46}, "shares_at_the_fermi_level_percent": {"Pd 4d": 29, "Sn 5p": 24, "Hf 5d": 17, "Sn 5s": 1, "the rest": 29}, "states_at_the_fermi_level_per_eV_per_atom_of_its_element": {"Hf 5d": 0.17, "Pd 4d": 0.064, "Sn 5s": 0.024, "Sn 5p": 0.46}}, "structure": {"cell": {"a": 3.985, "c": 11.98}, "sites": [["Hf", "2g", 0, 0, 0.3335], ["Pd", "1c", 0.5, 0.5, 0], ["Pd", "2e", 0, 0.5, 0.5], ["Pd", "2h", 0.5, 0.5, 0.3345], ["Pd", "4i", 0, 0.5, 0.1708], ["Sn", "1a", 0, 0, 0]], "relaxed_in": "r²SCAN", "starting_structure": "a calculated one from the Alexandria database"}, "ground_state": {"method": "r²SCAN", "program": "our DFT code", "energy_above_hull_meV_per_atom": 0, "magnetic_order": "none"}, "notes_on_the_results": {"notes": ["Within 1.5 eV of the Fermi level the density of states, per eV and atom and averaged over about 0.1 eV, is highest (1.31) at +1.30 eV. Within 1.5 eV of the Fermi level it is lowest (0.12) at −0.25 eV."]}, "run_times": {"this_property": ["Our DFT code, r²SCAN single point with density of states (12 atoms, 243 k-points, 1,734-point k-mesh for the density of states): 26 s on 16 vCPUs (AMD EPYC)."]}}